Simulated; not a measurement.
{"formula": "Ag4Ga5Al", "space_group": "P2/m", "property": "electric field gradients and quadrupole couplings", "method": {"name": "r²SCAN", "program": "dft", "known_error": "In our tests on 74 crystals, 83 quadrupole couplings of various elements lay typically 10% from the measured ones, and within 25% four times in five, though small ones can be far off."}, "notes": ["The gradients are for atoms at rest. Vzz is the tensor's principal value of largest size. A coupling is the size of eQVzz/h, for the isotope's tabulated quadrupole moment Q (Stone, IAEA, INDC(NDS)-0833, 2021). A site's number counts its element's sites in the structure's order."], "caution": "Some of these results are doubtful; see the notes after them.", "structure": {"cell": {"a": 2.943, "b": 2.817, "c": 20.723, "beta": 89.97}, "sites": [["Ag", "2m", -0.0003, 0, 0.6926], ["Ag", "2m", 0.4939, 0, 0.9013], ["Ga", "1b", 0, 0.5, 0], ["Ga", "2n", 0.0076, 0.5, 0.195], ["Ga", "2n", 0.5002, 0.5, 0.4048], ["Al", "1c", 0, 0, 0.5]], "relaxed_in": "r²SCAN", "starting_structure": "a calculated one from the Alexandria database"}, "values": {"sites": {"Ag1": {"Vzz_1e21_V_per_m2": 3.27, "asymmetry": 0.03}, "Ag2": {"Vzz_1e21_V_per_m2": 2.25, "asymmetry": 0.64}, "Ga1": {"Vzz_1e21_V_per_m2": 1.51, "asymmetry": 0.81, "isotope": "69Ga", "quadrupole_coupling_size_MHz": 6.24, "highest_NQR_line_MHz": 3.45}, "Ga2": {"Vzz_1e21_V_per_m2": 3.0, "asymmetry": 0.66, "isotope": "69Ga", "quadrupole_coupling_size_MHz": 12.4, "highest_NQR_line_MHz": 6.64}, "Ga3": {"Vzz_1e21_V_per_m2": -2.52, "asymmetry": 0.51, "isotope": "69Ga", "quadrupole_coupling_size_MHz": 10.4, "highest_NQR_line_MHz": 5.43}, "Al": {"Vzz_1e21_V_per_m2": -0.54, "asymmetry": 0.09, "Vzz_axis": "along b (towards a neighbouring Al)", "isotope": "27Al", "quadrupole_coupling_size_MHz": 1.9, "highest_NQR_line_MHz": 0.569}}}, "ground_state": {"method": "r²SCAN", "program": "dft", "energy_above_hull_meV_per_atom": 99, "magnetic_order": "none"}, "notes_on_the_results": {"notes": ["At Al, a coarser mesh of k-points changes the gradient by 11%.", "By Löwdin's projections, Al's p orbital along the axis of Vzz holds 0.64 electrons, and the two across it 0.61 each on average. These counts move charge from anions to cations, so they compare only between sites with like neighbours, and to about 0.03 electron. In our tests an imbalance of under 0.2 electron followed the gradient poorly.", "At Ag1, Ag2, Ga1, Ga2 and Ga3, a coarser mesh of k-points may change the gradient by up to a quarter, or by 0.04 × 10²¹ V/m² where it is small.", "Where the asymmetry is near 1, Vzz's sign and axis say little.", "The remaining notes are on the crystal's structure and ground state.", "The crystal's relaxation moved far from the starting structure.", "The crystal's structure is within 0.1 Å of space group Pmmm."]}, "run_times": {"this_property": ["r²SCAN single point with electric field gradients, 2 runs (10 atoms): 35 s (1,056 k-points) and 39 s (2,240 k-points) on 16 vCPUs (AMD EPYC).", "r²SCAN single point (10 atoms, 572 k-points): 15 s on 16 vCPUs (AMD EPYC).", "Together these used 24 vCPU-minutes."]}}